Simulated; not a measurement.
{"formula": "MgIrTlH6", "space_group": "P312", "property": "relaxed structure and formation energy", "method": {"name": "r²SCAN", "program": "our DFT code", "known_error": "On compounds other than oxides and halides in our tests, it missed measured formation enthalpies by 0.06 eV per atom and volumes by 1.6% on average. Its competing phases and elements may have used any of our builds. Put on one zero, their energies agreed within 0.13 meV per atom in nine of ten, but about one magnetic run in fifty ended in another state."}, "notes": ["A learned potential took the relaxation's first steps, and DFT finished it. No distortion of lower symmetry was looked for, except any that an order of spins or orbitals brings, so the crystal may be unstable against one.", "The values with spin–orbit coupling rest on a further run, with no atom moved. All the others leave it out. In our tests on six compounds, our DFT code and VASP differed by 0.01 eV per atom on average in the coupling's effect on the formation energy.", "The hull is built from a list of measured and predicted phases of these elements, in the same method. Most of those were relaxed by a learned potential and then loosely by DFT, which in a few left the potential's cell as it was.", "In our tests the cohesive energies of 22 transition metals missed by 0.4 eV per atom on average, and a compound carries its elements' errors in proportion.", "Without spin–orbit coupling, which lowers free atoms of Tl, Pb, Bi and Po, the cohesive energy is too high.", "The formation energy leaves out zero-point energy, which matters with so much hydrogen.", "Through its 6 H, Mg shares edges with 3 Ir, and corners with 6 Tl. Through its 6 H, Ir shares edges with 3 Mg, and corners with 6 Tl. Through its 6 H, Tl shares corners with 6 Mg and 6 Ir.", "The formation energy is relative to hcp Mg, fcc Ir, hcp Tl and H₂ molecules.", "Our list of phases has no other structure of this formula, so none was compared.", "The gap in r²SCAN is typically 20 to 30% too narrow, by our tests.", "With spin–orbit coupling a gap in r²SCAN is usually too narrow, so it needn't be nearer the real one than the gap without."], "values": {"formation_energy_eV_per_atom": -0.226, "energy_above_hull_meV_per_atom": 27, "cohesive_energy_eV_per_atom": 3.0, "band_gap_eV": 2.01, "gap_is_direct": false, "least_direct_gap_eV": 2.59, "density_g_per_cm3": 6.28, "volume_Å3_per_atom": 12.55, "magnetic_order": "none", "formation_energy_with_spin_orbit_eV_per_atom": -0.207, "band_gap_with_spin_orbit_eV": 1.76, "least_direct_gap_with_spin_orbit_eV": 2.06, "dimensions_of_bonding": 3, "is_polar": false, "nearest_neighbours_Å": {"Ir–H": 1.67, "Mg–H": 2.05, "Tl–H": 2.53}, "neighbours": {"Mg": "6 H at 2.05 Å [MgH₆ octahedron, angles 75 to 97°]", "Ir": "6 H at 1.67 Å [IrH₆ octahedron, angles 86 to 96°]", "Tl": "6 H at 2.53 Å", "H": "1 Ir at 1.67 Å, 1 Mg at 2.05 Å and 1 Tl at 2.53 Å"}, "shortest_distances_of_other_pairs_Å": {"Mg–Ir": 2.74, "Mg–Tl": 3.99, "Ir–Tl": 3.99}, "lowest_mixture_of_other_formulas": [{"formula": "Mg3Ir2H12", "space_group": "Cm", "share_of_atoms": 0.63, "formation_energy_eV_per_atom": -0.403, "structure_is_by_analogy": true}, {"formula": "H2", "share_of_atoms": 0.222}, {"formula": "Tl", "share_of_atoms": 0.111}, {"formula": "Ir", "share_of_atoms": 0.037}], "energy_above_that_mixture_meV_per_atom": 27}, "structure": {"cell": {"a": 4.743, "c": 5.798}, "sites": [["Mg", "1a", 0, 0, 0], ["Ir", "1c", "1/3", "2/3", 0], ["Tl", "1f", "2/3", "1/3", 0.5], ["H", "6l", 0.0522, 0.3963, 0.1777]], "relaxed_in": "r²SCAN", "before_relaxation": {"source": "a calculated one from the Alexandria database", "space_group": "P312", "cell": {"a": 4.753, "c": 5.746}, "sites": [["Mg", "1a", 0, 0, 0], ["Ir", "1c", "1/3", "2/3", 0], ["Tl", "1f", "2/3", "1/3", 0.5], ["H", "6l", 0.0508, 0.3965, 0.1822]]}}, "notes_on_the_results": {"notes": ["No moments survive from a start with parallel spins.", "The band gap is indirect, from A to a point near k = (0.67, −0.33, 0.46). The least direct gap lies at a point near k = (0.67, −0.33, 0.48). Here k is in the reciprocal axes of the conventional cell."]}, "run_times": {"relaxation_and_ground_state": ["The learned potential PET-MAD, first guess at the structure, which DFT may not use (9 atoms): 12 s on 4 vCPUs (AMD EPYC).", "Our DFT code, r²SCAN single point, 2 runs (9 atoms, 81 k-points): 5 s and 7 s (spin-polarised) on 4 vCPUs (Intel Xeon).", "Our DFT code, r²SCAN relaxation (9 atoms, 81 k-points, 7 steps): 14 s on 4 vCPUs (Intel Xeon).", "Our DFT code, r²SCAN relaxation (9 atoms, 448 k-points, 2 steps): 4 s on 16 vCPUs (Intel Xeon).", "Our DFT code, r²SCAN single point with band energies, 2 runs (9 atoms, 81 k-points): 8 s (bands at 16 k-points) and 14 s (bands at 89 k-points) on 4 vCPUs (Intel Xeon).", "Our DFT code, r²SCAN+SOC single point with band energies (9 atoms, 81 k-points, bands at 12 k-points): 12 s on 4 vCPUs (Intel Xeon).", "Our DFT code, r²SCAN+SOC single point with band energies (9 atoms, 81 k-points, with a search for the band edges over many further k-points): 8 s on 16 vCPUs (Intel Xeon).", "Together these used 8.0 vCPU-minutes."]}}